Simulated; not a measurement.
{"formula": "YbAl2", "space_group": "Fd-3m", "property": "electric field gradients and quadrupole couplings", "method": {"name": "r²SCAN", "program": "dft", "known_error": "In our tests on 74 crystals, 83 quadrupole couplings of various elements lay typically 10% from the measured ones, and within 25% four times in five, though small ones can be far off."}, "notes": ["The gradients are for atoms at rest. Vzz is the tensor's principal value of largest size. A coupling is the size of eQVzz/h, for the isotope's tabulated quadrupole moment Q (Stone, IAEA, INDC(NDS)-0833, 2021).", "Spin–orbit coupling is left out, which can move the gradients at and beside Yb. In our tests it moved some heavy elements' by next to nothing, and Bi's in Bi₂Se₃ by over half.", "The remaining notes are on the crystal's structure and ground state.", "r²SCAN binds trivalent Yb too weakly, by about 0.6 eV for each Yb atom beyond its usual error, and divalent YbCl₂ by 0.4, in our tests against measurement. It also puts Yb's filled 4f levels too high, which narrows the gap of a compound of divalent Yb or closes it."], "caution": "The crystal's structure or ground state is in some doubt; see the notes after the results.", "structure": {"origin_choice": 2, "cell": {"a": 7.826}, "sites": [["Yb", "8a", 0.125, 0.125, 0.125], ["Al", "16d", 0.5, 0.5, 0.5]], "relaxed_in": "r²SCAN", "starting_structure": "a calculated one from the Materials Project"}, "values": {"sites": {"Yb": {"Vzz_1e21_V_per_m2": 0.0}, "Al": {"Vzz_1e21_V_per_m2": 0.83, "asymmetry": 0.0, "Vzz_axis": "along ⟨111⟩", "isotope": "27Al", "quadrupole_coupling_size_MHz": 2.93, "highest_NQR_line_MHz": 0.878}}}, "ground_state": {"method": "r²SCAN", "program": "dft", "energy_above_hull_meV_per_atom": 0, "magnetic_order": "none"}, "notes_on_the_results": {"notes": ["Among the atoms of Al, Vzz lies along 4 different directions.", "By Löwdin's projections, Al's p orbital along the axis of Vzz holds 0.63 electrons, and the two across it 0.77 each on average. These counts move charge from anions to cations, so they compare only between sites with like neighbours, and to about 0.03 electron. In our tests an imbalance of under 0.2 electron followed the gradient poorly.", "The remaining notes are on the crystal's structure and ground state.", "Learned potentials relaxed some other structures of this formula and put them higher, and DFT didn't calculate them, so one may still be lower.", "Spin–orbit coupling takes the ground state's density of states at the Fermi level from 0.82 to 1.61 per eV per atom. So large a change may come from a sharp peak, and is then unreliable."]}, "run_times": {"this_property": ["r²SCAN single point with electric field gradients, 2 runs (6 atoms): 9 s (15×15×15 k-mesh) and 10 s (12×12×12 k-mesh) on 4 vCPUs (AMD EPYC).", "r²SCAN single point (6 atoms, 9×9×9 k-mesh): 4 s on 4 vCPUs (AMD EPYC).", "Together these used 92 vCPU-seconds."]}}